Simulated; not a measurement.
{"formula": "ZrTiF6", "space_group": "R-3m", "property": "magnetic ordering temperature, exchange couplings and magnons", "method": {"name": "r²SCAN+U (U = 1.4 eV on Ti) fit to collinear orders' energies, with a classical Monte Carlo", "program": "The DFT code and UppASD 6.0.2", "known_error": "On oxides and fluorides with a U it was mostly too low, and came within a quarter of the measured ordering temperature for 7 of 9 in our first test but only 1 of 11 in a second, where it gave 0.1 to 2 times the measured one, and it was far too high for a ferromagnetic iodide."}, "notes": ["These values belong to the calculated collinear order, which may well not be the real one, and another order would have others.", "The couplings are from the energies of collinear orders, with the relaxed crystal held. 17 runs were made, in cells of up to 32 atoms. The k-meshes have 16 to 36 points.", "The model leaves out anisotropy, which can hold a collinear order against a small gain.", "The Curie–Weiss temperature is much rougher than an ordering temperature, and can have the wrong sign where couplings compete.", "A coupling's neighbours are the number of such pairs that an atom of its first site has, on average.", "With the same couplings, quantum spins S would have mean-field and Curie–Weiss temperatures (S + 1)/S times as large as these classical ones.", "With a U the couplings and magnons may still be too strong. Classical spins order too low, which can hide that in the temperature.", "The remaining notes are on the crystal's structure and ground state.", "In our tests on five chlorides and bromides, the gap in r²SCAN with a U was up to 1.5 eV too narrow. We have tested no fluoride, whose gap may be several eV too narrow.", "r²SCAN+U can choose the wrong magnetic order, or give one to a crystal that really has none.", "With a U, an order of the d orbitals can distort a crystal far more than it really does."], "caution": "Some of these results are doubtful; see the notes after them.", "values": {"neel_temperature_K": null, "mean_field_temperature_K": null, "curie_weiss_temperature_K": -17, "model_keeps_the_order": false, "magnon_bandwidth_meV": null, "mean_spins_with_what_they_induce_μB": {"Ti": 2.0}, "chief_couplings": [{"pair": "Ti–Ti", "distance_Å": 5.82, "neighbours": 6, "spins": "67% opposed", "J_meV": -0.3}, {"pair": "Ti–Ti", "distance_Å": 5.87, "neighbours": 6, "spins": "67% opposed", "J_meV": -0.39}, {"pair": "Ti–Ti", "distance_Å": 8.26, "neighbours": 6, "spins": "parallel", "J_meV": -0.06}]}, "structure": {"cell": {"a": 5.866, "c": 14.2}, "sites": [["Zr", "3a", 0, 0, 0], ["Ti", "3b", 0, 0, 0.5], ["F", "18h", 0.1622, 0.8378, 0.082]], "relaxed_in": "r²SCAN+U (U = 1.4 eV on Ti)", "starting_structure": "a measured one from the Crystallography Open Database"}, "ground_state": {"method": "r²SCAN+U", "program": "dft", "energy_above_hull_meV_per_atom": 34, "magnetic_order": "antiferromagnetic"}, "notes_on_the_results": {"notes": ["They are fitted to E = −Σ J e·e over pairs of unit vectors, so a positive J favours parallel spins. There are 6 couplings, out to 8.3 Å, which take in those of longer bonds. The fit misses the energies by 0.01 meV per spin, where those energies span 2.9 meV per spin. One of the orders lies 0.10 meV per spin below the calculated order.", "All of one atom's couplings add up to: Ti +1.07 meV. In such a sum each counts as positive where it favours this order. In the model, parallel spins lie 2.8 meV per spin above this order, with the structure held.", "Cooled in UppASD, the model ends in a spiral or canted state, 0.12 meV per spin below this order. That gain is 18.5% of the cooled state's energy. In that state the Ti–Ti pairs at 5.87 Å that are parallel in this order have a mean cosine of −0.14, and the Ti–Ti pairs at 5.87 Å that are opposed in this order have a mean cosine of −0.55.", "In a classical Monte Carlo (UppASD) the cooled state orders at 1.8 K, against 5.0 K in mean field. Since that state isn't the collinear order that was calculated, neither of its temperatures is given as a value.", "The remaining notes are on the crystal's structure and ground state.", "The crystal's structure is within 0.1 Å of space group Fm-3m.", "The crystal's relaxation began in space group Fm-3m with 8 atoms in the primitive cell, and didn't keep that symmetry."]}, "run_times": {"this_property": ["r²SCAN+U single point, 2 runs (16 atoms, 36 k-points, spin-polarised): 21 to 26 s each on 4 vCPUs (AMD EPYC).", "r²SCAN+U single point, 15 runs (32 atoms, spin-polarised): from 13 s (18 k-points) to 60 s (16 k-points) on 16 vCPUs, summing to 6.9 min.", "UppASD, classical Heisenberg Monte Carlo temperature scan with the model's ground state (2 spins and 18 couplings per cell, supercells of some thousands of spins): 1.7 min on 16 vCPUs (Intel Xeon).", "Together these used 2.3 vCPU-hours."]}}